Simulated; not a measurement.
{"formula": "AlTaO4", "space_group": "Cmmm", "property": "phonon spectrum", "method": {"name": "harmonic phonons by finite displacements in r²SCAN", "program": "Our DFT code for the forces and phonopy 4.13 for the interpolation, with our own scripts for the force constants and sums", "known_error": "In our tests of r²SCAN, 11 of 136 crystals with a measured structure had an imaginary mode, and in 7 crystals whose lowest mode was at 20i to 73i cm⁻¹, VASP's lay within 9 cm⁻¹ of it."}, "notes": ["The force constants are from frozen waves at 8 distinct wavevectors, on a superlattice that is at least 10 Å across.", "The LO–TO splitting is from Born charges and ε∞ found by perturbation theory in our DFT code with r²SCAN.", "The zone's boundary is listed only where a wave doubles the cell.", "The dispersion's lines are in the reciprocal axes of the conventional cell, and run from Γ up to the wave that doubles the primitive cell. A point with * is interpolated, which is least sure for the lowest branches, and can make a real mode imaginary. At ζ = 0 the longitudinal modes have their shift for that direction.", "A negative frequency is an imaginary one.", "Wavevectors q are in the reciprocal axes of the conventional cell.", "The values leave out spin–orbit coupling.", "The remaining notes are on the crystal's structure and ground state.", "The gap in r²SCAN is typically 20 to 30% too narrow, by our tests."], "caution": "Some of these results are doubtful; see the notes after them.", "structure": {"cell": {"a": 6.38, "b": 6.497, "c": 2.987}, "sites": [["Al", "2a", 0, 0, 0], ["Ta", "2c", 0.5, 0, 0.5], ["O", "4h", 0.1917, 0, 0.5], ["O", "4i", 0, 0.2987, 0]], "relaxed_in": "r²SCAN", "starting_structure": "a calculated one from the Alexandria database"}, "values": {"has_imaginary_modes": true, "most_imaginary_frequency_cm-1": -17, "most_imaginary_at": "q = (1, 0, 1/2)", "highest_frequency_cm-1": 868, "optical_frequencies_at_gamma_cm-1": [102, 163, 261, 297, 348, 369, 380, 439, 468, 478, 536, 555, 597, 661, 859], "frequencies_at_zone_boundary_cm-1": {"q = (1, 0, 1/2)": [-17, 174, 228, 235, 305, 311, 332, 337, 357, 420, 481, 482, 525, 536, 605, 616, 694, 837], "q = (0, 0, 1/2)": [29, 157, 308, 312, 330, 333, 344, 354, 360, 450, 463, 486, 488, 491, 610, 687, 729, 804], "q = (1/2, 1/2, 1/2)": [31, 134, 232, 275, 282, 316, 334, 361, 392, 444, 482, 485, 489, 557, 655, 660, 748, 764], "q = (1, 0, 0)": [47, 92, 97, 209, 280, 305, 332, 349, 355, 382, 398, 445, 495, 520, 563, 635, 789, 854], "q = (1/2, 1/2, 0)": [54, 135, 174, 221, 229, 261, 276, 346, 405, 409, 412, 462, 511, 537, 564, 678, 834, 844]}, "dispersion_cm-1": {"(ζ, 0, 0)": {"ζ = 0": [0, 0, 0, 102, 163, 297, 348, 369, 380, 389, 459, 468, 478, 555, 597, 661, 854, 860], "ζ = 1/4*": [47, 60, 116, 139, 178, 303, 311, 379, 379, 404, 458, 461, 469, 560, 598, 654, 852, 862], "ζ = 1/2*": [58, 95, 172, 215, 219, 272, 318, 345, 378, 407, 442, 458, 473, 566, 607, 625, 826, 868], "ζ = 3/4*": [53, 101, 141, 218, 261, 316, 316, 331, 356, 394, 416, 452, 501, 552, 566, 625, 799, 861], "ζ = 1": [47, 92, 97, 209, 280, 305, 332, 349, 355, 382, 398, 445, 495, 520, 563, 635, 789, 854]}, "(0, ζ, 0)": {"ζ = 0": [0, 0, 0, 102, 163, 261, 312, 348, 380, 439, 468, 478, 536, 540, 555, 661, 775, 860], "ζ = 1/4*": [35, 37, 81, 97, 183, 269, 293, 354, 379, 424, 474, 481, 522, 533, 558, 653, 785, 859], "ζ = 1/2*": [-8, 66, 141, 144, 227, 257, 293, 359, 379, 395, 462, 474, 498, 525, 563, 643, 796, 856], "ζ = 7/12*": [-9, 74, 149, 160, 244, 254, 303, 359, 379, 384, 456, 458, 502, 522, 564, 640, 797, 854], "ζ = 3/4*": [31, 85, 130, 192, 266, 275, 325, 356, 363, 381, 421, 450, 503, 517, 564, 637, 794, 853], "ζ = 1": [47, 92, 97, 209, 280, 305, 332, 349, 355, 382, 398, 445, 495, 520, 563, 635, 789, 854]}, "(0, 0, ζ)": {"ζ = 0": [0, 0, 0, 163, 198, 261, 297, 369, 380, 439, 468, 478, 536, 555, 597, 661, 764, 860], "ζ = 1/8*": [52, 53, 116, 181, 244, 272, 295, 369, 399, 424, 461, 494, 531, 532, 601, 661, 761, 854], "ζ = 1/4*": [75, 99, 209, 225, 297, 302, 338, 367, 379, 438, 444, 488, 512, 516, 605, 666, 752, 840], "ζ = 3/8*": [58, 138, 279, 283, 313, 332, 338, 360, 400, 421, 458, 477, 496, 507, 608, 678, 738, 817], "ζ = 1/2": [29, 157, 308, 312, 330, 333, 344, 354, 360, 450, 463, 486, 488, 491, 610, 687, 729, 804]}}, "density_of_states": {"bin_width_cm-1": 50, "percent_of_modes": [1, 4, 6, 3, 6, 9, 12, 10, 6, 11, 9, 4, 4, 4, 2, 3, 5, 1], "percent_imaginary": "<0.1"}, "mean_frequency_cm-1": null, "zero_point_energy_meV_per_atom": null, "vibrational_entropy_J_per_K_mol_atoms": null, "isochoric_heat_capacity_J_per_K_mol_atoms": null}, "ground_state": {"method": "r²SCAN", "program": "our DFT code", "energy_above_hull_meV_per_atom": 57, "magnetic_order": "none"}, "notes_on_the_results": {"notes": ["There are imaginary modes at 1 of the 8 wavevectors that were calculated. The lowest calculated mode is 17i cm⁻¹ at q = (1, 0, 1/2). It has 92% of its kinetic energy on Ta, and moves the atoms mostly along b. Ta moves furthest. So the crystal would probably distort at 0 K, unless zero-point motion prevents it. Heat can make such a structure stable, which harmonic phonons can't show.", "The optical frequencies at Γ are without the shift of the longitudinal modes, which takes none above the highest.", "The sums over the modes don't count as values, since they need every mode to be real. With every imaginary mode taken as a real one of the same size, the sums over the zone give a mean frequency of 417 cm⁻¹, a zero-point energy of 77.5 meV per atom, and at 298 K an entropy of 15.8 and a heat capacity of 17.7 J/(K·mol of atoms).", "The remaining notes are on the crystal's structure and ground state.", "The crystal lies 57 meV per atom above another structure of this formula, a measured one (COD 9004254) in space group Pbcn."]}, "run_times": {"this_property": ["Our DFT code, r²SCAN single point, 9 runs (6 atoms, 432 k-points): 10 to 22 s each on 4 vCPUs (Intel Xeon), summing to 2.4 min.", "Our DFT code, r²SCAN single point, 35 runs: from 5 s (12 atoms, 216 k-points) to 33 s (24 atoms, 108 k-points) on 16 vCPUs, summing to 8.4 min.", "Our DFT code, r²SCAN DFPT permittivity and Born charges with their ground state (6 atoms, 216 k-points, further k-points of its own for the field's response): 13 s on 4 vCPUs (Intel Xeon).", "phonopy, phonon spectrum and thermal properties from given force constants (6 atoms): 3 s on 4 vCPUs (AMD EPYC).", "phonopy, phonon density of states from given force constants (6 atoms): 2 s on 4 vCPUs (AMD EPYC).", "phonopy, phonon dispersion from given force constants (6 atoms): 2 s on 4 vCPUs (AMD EPYC).", "Together these used 2.4 vCPU-hours."]}}